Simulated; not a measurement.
{"series": "A molecule breaks one of a surface atom's bonds (the etchant: Br₂; the proton's relay: none; the surface: Ge(111), with one F on each top Ge atom; the site: 1; the atom's end groups at first: F; the kind of bond: one to the solid; the earlier steps' gas: F₂)", "what_changes": "the number of earlier steps on that atom", "about": "These values are gathered from the members' own records, and the series may have further members that aren't given here. A pair of members is compared in the methods that have both. The methods disagree on it if two put it in opposite orders, each by more than any stated margin, and it's otherwise too close to tell if one is within that margin. Signs are counted likewise. A percentage is null where the mean size is within the margin. Agreement between methods doesn't show that they're right.", "quantities": [{"quantity": "the adsorption energy, in eV", "methods_and_checks": ["Plane-wave PAW DFT on slabs in the DFT code, with no zero-point terms. A learned potential proposed the structures, r²SCAN+rVV10 converged them, and any other method is a single point on those. Where 17 saddles from the same search were set against experiments, mostly for small molecules on silicon and metals, r²SCAN+rVV10's energy from the gas was off by 0.38 eV on average (70% of their mean size), and too low in 16. Against seven measured activation energies of eliminations from silanes, halodisilanes and germanes in the gas, r²SCAN+rVV10 with zero-point terms was off by 0.18 eV on average (8%), and missed our mark on the changes between like reactions (0.28 eV off, or about 100% of their mean size). On those molecules ωB97M-V (7%) and CCSD(T) (5%) met our marks. The highest step of one atom's removal didn't predict the measured activation energies of eight whole etches of Si and SiO₂, and missed our mark. Three of those, all by halogens or their atoms, had a stage for which no path to a stable product was found, and the other five were off by 0.8 eV on average (about 80%). RPBE has no dispersion term, so can put a state that dispersion binds, as it does a large adsorbed molecule, far too high. The methods' agreement is therefore also counted without it."], "members": [{"member": "0, (*Ge)₃GeF, bond to *Ge (a back bond)", "note": "Its own record lists a doubt. A search for the etchant's first reaction there has a record of its own. In its product one of the etchant's halogens bridges two atoms.", "r²SCAN+rVV10": -0.34, "HSE06-D3(BJ)": -0.27, "rev-vdW-DF2": -0.23, "RPBE": 0.56}, {"member": "2, (*Ge)GeF₃, bond to *Ge (a back bond)", "note": "Its own record lists a doubt. A search for the etchant's first reaction there has a record of its own. In the surface before the step F76 lies 2.4 Å under Ge46, where it may not get directly from the gas. Earlier steps left its group in a pit, and the value includes the relief of any strain there.", "r²SCAN+rVV10": -0.36, "HSE06-D3(BJ)": -0.27, "rev-vdW-DF2": -0.24, "RPBE": 0.64, "ωB97M-V": -0.35}], "agreement": {"margin": 0.03, "all methods but RPBE": {"on_each_member's_sign": {"agree": 2, "disagree": 0}, "on_each_pair's_order": {"agree": 0, "disagree": 0, "too_close_to_tell": 1}}, "all methods": {"on_each_member's_sign": {"agree": 0, "disagree": 2}, "on_each_pair's_order": {"agree": 0, "disagree": 0, "too_close_to_tell": 1}}, "HSE06-D3(BJ) against r²SCAN+rVV10": {"on_each_member's_sign": {"agree": 2, "disagree": 0}, "on_each_pair's_order": {"agree": 0, "disagree": 0, "too_close_to_tell": 1}, "mean_difference": 0.08, "mean_absolute_difference_as_percent_of_the_mean_size": 22.9, "mean_absolute_difference_in_changes_between_members_as_percent_of_their_mean_size": null}, "rev-vdW-DF2 against r²SCAN+rVV10": {"on_each_member's_sign": {"agree": 2, "disagree": 0}, "on_each_pair's_order": {"agree": 0, "disagree": 0, "too_close_to_tell": 1}, "mean_difference": 0.115, "mean_absolute_difference_as_percent_of_the_mean_size": 32.9, "mean_absolute_difference_in_changes_between_members_as_percent_of_their_mean_size": null}, "RPBE against r²SCAN+rVV10": {"on_each_member's_sign": {"agree": 0, "disagree": 2}, "on_each_pair's_order": {"agree": 0, "disagree": 0, "too_close_to_tell": 1}, "mean_difference": 0.95, "mean_absolute_difference_as_percent_of_the_mean_size": 271.4, "mean_absolute_difference_in_changes_between_members_as_percent_of_their_mean_size": null}}}, {"quantity": "the reaction energy, in eV", "methods_and_checks": ["Plane-wave PAW DFT on slabs in the DFT code, with no zero-point terms. A learned potential proposed the structures, r²SCAN+rVV10 converged them, and any other method is a single point on those. Where 17 saddles from the same search were set against experiments, mostly for small molecules on silicon and metals, r²SCAN+rVV10's energy from the gas was off by 0.38 eV on average (70% of their mean size), and too low in 16. Against seven measured activation energies of eliminations from silanes, halodisilanes and germanes in the gas, r²SCAN+rVV10 with zero-point terms was off by 0.18 eV on average (8%), and missed our mark on the changes between like reactions (0.28 eV off, or about 100% of their mean size). On those molecules ωB97M-V (7%) and CCSD(T) (5%) met our marks. The highest step of one atom's removal didn't predict the measured activation energies of eight whole etches of Si and SiO₂, and missed our mark. Three of those, all by halogens or their atoms, had a stage for which no path to a stable product was found, and the other five were off by 0.8 eV on average (about 80%). RPBE has no dispersion term, so can put a state that dispersion binds, as it does a large adsorbed molecule, far too high. The methods' agreement is therefore also counted without it."], "members": [{"member": "0, (*Ge)₃GeF, bond to *Ge (a back bond)", "note": "Other bonds changed too, so its value isn't this step's. A search for the etchant's first reaction there has a record of its own. In its product one of the etchant's halogens bridges two atoms."}, {"member": "1, (*Ge)₂GeF₂, bond to *Ge (a back bond)", "note": "Its own record lists a doubt. A search for the etchant's first reaction there has a record of its own. In the surface before the step F74 lies 1.8 Å under Ge46, where it may not get directly from the gas. It's to the lowest product found. The lowest product also has Ge54–F73 formed, which its energy includes. In the lowest product Br76 bridges Ge40 and Ge46, which the equation doesn't show. In the lowest product one of the etchant's atoms bridges two others. ", "r²SCAN+rVV10": -1.17, "HSE06-D3(BJ)": -0.94, "rev-vdW-DF2": -0.97, "RPBE": -0.06}, {"member": "2, (*Ge)GeF₃, bond to *Ge (a back bond)", "note": "Its own record lists a doubt. A search for the etchant's first reaction there has a record of its own. In the surface before the step F76 lies 2.4 Å under Ge46, where it may not get directly from the gas. Earlier steps left its group in a pit, and the value includes the relief of any strain there.", "r²SCAN+rVV10": -1.7, "HSE06-D3(BJ)": -1.78, "rev-vdW-DF2": -1.61, "RPBE": -1.94, "ωB97M-V": -1.69}], "agreement": {"margin": 0.03, "all methods but RPBE": {"on_each_member's_sign": {"agree": 2, "disagree": 0}, "on_each_pair's_order": {"agree": 1, "disagree": 0}}, "all methods": {"on_each_member's_sign": {"agree": 2, "disagree": 0}, "on_each_pair's_order": {"agree": 1, "disagree": 0}}, "HSE06-D3(BJ) against r²SCAN+rVV10": {"on_each_member's_sign": {"agree": 2, "disagree": 0}, "on_each_pair's_order": {"agree": 1, "disagree": 0}, "mean_difference": 0.075, "mean_absolute_difference_as_percent_of_the_mean_size": 10.8, "mean_absolute_difference_in_changes_between_members_as_percent_of_their_mean_size": 58.5}, "rev-vdW-DF2 against r²SCAN+rVV10": {"on_each_member's_sign": {"agree": 2, "disagree": 0}, "on_each_pair's_order": {"agree": 1, "disagree": 0}, "mean_difference": 0.145, "mean_absolute_difference_as_percent_of_the_mean_size": 10.1, "mean_absolute_difference_in_changes_between_members_as_percent_of_their_mean_size": 20.8}, "RPBE against r²SCAN+rVV10": {"on_each_member's_sign": {"agree": 2, "disagree": 0}, "on_each_pair's_order": {"agree": 1, "disagree": 0}, "mean_difference": 0.435, "mean_absolute_difference_as_percent_of_the_mean_size": 47.0, "mean_absolute_difference_in_changes_between_members_as_percent_of_their_mean_size": 254.7}}}]}